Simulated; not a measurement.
{"series": "Responses to fields and strains: HfO2 with n Sr on cation sites and 2n Nb on cation sites, in a cell of 32 formula units, stress-free", "what_changes": "the number n", "about": "These values are gathered from the members' own records, and the series may have further members that aren't given here. A pair of members is compared in the methods that have both. The methods disagree on it if two put it in opposite orders, each by more than any stated margin, and it's otherwise too close to tell if one is within that margin. Signs are counted likewise. A percentage is null where the mean size is within the margin. Agreement between methods doesn't show that they're right.", "quantities": [{"quantity": "the polar phase's mean static permittivity", "methods_and_checks": ["DFT, for one domain at 0 K, from structures that the learned potential PET-MAD proposed. Each functional has its own relaxations. Against measurements, the static permittivity of stress-free cells in r²SCAN+rVV10 had errors of −31 to +145% (8 values) in HfO2 and its alloys and −11 to +27% (6 values) in ZrO2 and its alloys."], "members": [{"member": "n = 0 (Hf32O64)", "r²SCAN+rVV10": 20.9, "r²SCAN": 21.6, "PBEsol": 22.3, "LDA": 21.1, "HSE06": 20.8}, {"member": "n = 1 (Hf29Nb2SrO64)", "r²SCAN+rVV10": 22.4, "r²SCAN": 23.2, "PBEsol": 23.8, "LDA": 22.3, "HSE06": 22.5}, {"member": "n = 2 (Hf26Nb4Sr2O64)", "r²SCAN+rVV10": 25.1, "r²SCAN": 26.5, "PBEsol": 26.6, "LDA": 24.6, "HSE06": 26.1}], "agreement": {"margin": 0.2, "all methods": {"on_each_member's_sign": {"agree": 3, "disagree": 0}, "on_each_pair's_order": {"agree": 3, "disagree": 0}}, "r²SCAN against r²SCAN+rVV10": {"on_each_member's_sign": {"agree": 3, "disagree": 0}, "on_each_pair's_order": {"agree": 3, "disagree": 0}, "mean_difference": 0.967, "mean_absolute_difference_as_percent_of_the_mean_size": 4.2, "mean_absolute_difference_in_changes_between_members_as_percent_of_their_mean_size": 16.7}, "PBEsol against r²SCAN+rVV10": {"on_each_member's_sign": {"agree": 3, "disagree": 0}, "on_each_pair's_order": {"agree": 3, "disagree": 0}, "mean_difference": 1.43, "mean_absolute_difference_as_percent_of_the_mean_size": 6.3, "mean_absolute_difference_in_changes_between_members_as_percent_of_their_mean_size": 2.4}, "LDA against r²SCAN+rVV10": {"on_each_member's_sign": {"agree": 3, "disagree": 0}, "on_each_pair's_order": {"agree": 3, "disagree": 0}, "mean_difference": -0.133, "mean_absolute_difference_as_percent_of_the_mean_size": 1.2, "mean_absolute_difference_in_changes_between_members_as_percent_of_their_mean_size": 16.7}, "HSE06 against r²SCAN+rVV10": {"on_each_member's_sign": {"agree": 3, "disagree": 0}, "on_each_pair's_order": {"agree": 3, "disagree": 0}, "mean_difference": 0.333, "mean_absolute_difference_as_percent_of_the_mean_size": 1.8, "mean_absolute_difference_in_changes_between_members_as_percent_of_their_mean_size": 26.2}}}, {"quantity": "the polar phase's e33, in C/m²", "methods_and_checks": ["DFT, for one domain at 0 K, from structures that the learned potential PET-MAD proposed. Each functional has its own relaxations. Signs are for an axis along the polarisation, as counted from the fluorite structure. This quantity wasn't checked against measurements in HfO2 or ZrO2."], "members": [{"member": "n = 0 (Hf32O64)", "r²SCAN+rVV10": -1.4, "r²SCAN": -1.27, "PBEsol": -1.34, "LDA": -1.47, "HSE06": -1.3}, {"member": "n = 1 (Hf29Nb2SrO64)", "r²SCAN+rVV10": -1.42, "r²SCAN": -1.3, "PBEsol": -1.34, "LDA": -1.49, "HSE06": -1.32}, {"member": "n = 2 (Hf26Nb4Sr2O64)", "r²SCAN+rVV10": -1.2, "r²SCAN": -1.24, "PBEsol": -1.13, "LDA": -1.17, "HSE06": -1.38}], "agreement": {"margin": 0.015, "all methods": {"on_each_member's_sign": {"agree": 3, "disagree": 0}, "on_each_pair's_order": {"agree": 0, "disagree": 2, "too_close_to_tell": 1}}, "r²SCAN against r²SCAN+rVV10": {"on_each_member's_sign": {"agree": 3, "disagree": 0}, "on_each_pair's_order": {"agree": 3, "disagree": 0}, "mean_difference": 0.07, "mean_absolute_difference_as_percent_of_the_mean_size": 7.2, "mean_absolute_difference_in_changes_between_members_as_percent_of_their_mean_size": 77.3}, "PBEsol against r²SCAN+rVV10": {"on_each_member's_sign": {"agree": 3, "disagree": 0}, "on_each_pair's_order": {"agree": 2, "disagree": 0, "too_close_to_tell": 1}, "mean_difference": 0.07, "mean_absolute_difference_as_percent_of_the_mean_size": 5.2, "mean_absolute_difference_in_changes_between_members_as_percent_of_their_mean_size": 9.1}, "LDA against r²SCAN+rVV10": {"on_each_member's_sign": {"agree": 3, "disagree": 0}, "on_each_pair's_order": {"agree": 3, "disagree": 0}, "mean_difference": -0.0367, "mean_absolute_difference_as_percent_of_the_mean_size": 4.2, "mean_absolute_difference_in_changes_between_members_as_percent_of_their_mean_size": 45.5}, "HSE06 against r²SCAN+rVV10": {"on_each_member's_sign": {"agree": 3, "disagree": 0}, "on_each_pair's_order": {"agree": 1, "disagree": 2}, "mean_difference": 0.00667, "mean_absolute_difference_as_percent_of_the_mean_size": 9.5, "mean_absolute_difference_in_changes_between_members_as_percent_of_their_mean_size": 127.3}}}, {"quantity": "the polar phase's d33 with its plane clamped, in pm/V", "methods_and_checks": ["DFT, for one domain at 0 K, from structures that the learned potential PET-MAD proposed. Each functional has its own relaxations. Signs are for an axis along the polarisation, as counted from the fluorite structure. This quantity wasn't checked against measurements in HfO2 or ZrO2."], "members": [{"member": "n = 0 (Hf32O64)", "r²SCAN+rVV10": -3.42, "r²SCAN": -3.1, "PBEsol": -3.42, "LDA": -3.64, "HSE06": -3.11}, {"member": "n = 1 (Hf29Nb2SrO64)", "r²SCAN+rVV10": -3.69, "r²SCAN": -3.36, "PBEsol": -3.63, "LDA": -3.91, "HSE06": -3.37}, {"member": "n = 2 (Hf26Nb4Sr2O64)", "r²SCAN+rVV10": -3.07, "r²SCAN": -3.24, "PBEsol": -3.02, "LDA": -2.99, "HSE06": -3.62}], "agreement": {"margin": 0.05, "all methods": {"on_each_member's_sign": {"agree": 3, "disagree": 0}, "on_each_pair's_order": {"agree": 1, "disagree": 2}}, "r²SCAN against r²SCAN+rVV10": {"on_each_member's_sign": {"agree": 3, "disagree": 0}, "on_each_pair's_order": {"agree": 2, "disagree": 1}, "mean_difference": 0.16, "mean_absolute_difference_as_percent_of_the_mean_size": 8.1, "mean_absolute_difference_in_changes_between_members_as_percent_of_their_mean_size": 80.6}, "PBEsol against r²SCAN+rVV10": {"on_each_member's_sign": {"agree": 3, "disagree": 0}, "on_each_pair's_order": {"agree": 3, "disagree": 0}, "mean_difference": 0.0367, "mean_absolute_difference_as_percent_of_the_mean_size": 1.1, "mean_absolute_difference_in_changes_between_members_as_percent_of_their_mean_size": 9.7}, "LDA against r²SCAN+rVV10": {"on_each_member's_sign": {"agree": 3, "disagree": 0}, "on_each_pair's_order": {"agree": 3, "disagree": 0}, "mean_difference": -0.12, "mean_absolute_difference_as_percent_of_the_mean_size": 5.1, "mean_absolute_difference_in_changes_between_members_as_percent_of_their_mean_size": 48.4}, "HSE06 against r²SCAN+rVV10": {"on_each_member's_sign": {"agree": 3, "disagree": 0}, "on_each_pair's_order": {"agree": 1, "disagree": 2}, "mean_difference": 0.0267, "mean_absolute_difference_as_percent_of_the_mean_size": 11.6, "mean_absolute_difference_in_changes_between_members_as_percent_of_their_mean_size": 140.3}}}, {"quantity": "the tetragonal phase's mean static permittivity", "methods_and_checks": ["DFT, for one domain at 0 K, from structures that the learned potential PET-MAD proposed. Each functional has its own relaxations. Against measurements, the static permittivity of stress-free cells in r²SCAN+rVV10 had errors of −31 to +145% (8 values) in HfO2 and its alloys and −11 to +27% (6 values) in ZrO2 and its alloys."], "members": [{"member": "n = 0 (Hf32O64)", "r²SCAN+rVV10": 79.6, "r²SCAN": 122.1, "PBEsol": 85.4, "LDA": 56.2, "HSE06": 81.3}, {"member": "n = 1 (Hf29Nb2SrO64)", "note": "In every method the tetragonal cell has distorted with the cell's own period, and only 34 to 38% of the Hf and Zr that could have eight bonds keep them. That can halve its permittivity.", "r²SCAN+rVV10": 29.0, "r²SCAN": 30.2, "PBEsol": 31.2, "LDA": 29.8, "HSE06": 29.0}, {"member": "n = 2 (Hf26Nb4Sr2O64)", "note": "In every method the tetragonal cell has distorted with the cell's own period, and only 31 to 38% of the Hf and Zr that could have eight bonds keep them. That can halve its permittivity. The tetragonal phase's ions don't respond linearly to fields of ±1 MV/cm in r²SCAN+rVV10, so its linear values may hold only for much smaller ones.", "r²SCAN+rVV10": 37.6, "r²SCAN": 39.4, "PBEsol": 35.4, "LDA": 66.5}], "agreement": {"margin": 0.6, "all methods": {"on_each_member's_sign": {"agree": 3, "disagree": 0}, "on_each_pair's_order": {"agree": 2, "disagree": 1}}, "r²SCAN against r²SCAN+rVV10": {"on_each_member's_sign": {"agree": 3, "disagree": 0}, "on_each_pair's_order": {"agree": 3, "disagree": 0}, "mean_difference": 15.2, "mean_absolute_difference_as_percent_of_the_mean_size": 31.1, "mean_absolute_difference_in_changes_between_members_as_percent_of_their_mean_size": 81.6}, "PBEsol against r²SCAN+rVV10": {"on_each_member's_sign": {"agree": 3, "disagree": 0}, "on_each_pair's_order": {"agree": 3, "disagree": 0}, "mean_difference": 1.93, "mean_absolute_difference_as_percent_of_the_mean_size": 7.0, "mean_absolute_difference_in_changes_between_members_as_percent_of_their_mean_size": 15.8}, "LDA against r²SCAN+rVV10": {"on_each_member's_sign": {"agree": 3, "disagree": 0}, "on_each_pair's_order": {"agree": 2, "disagree": 1}, "mean_difference": 2.1, "mean_absolute_difference_as_percent_of_the_mean_size": 36.3, "mean_absolute_difference_in_changes_between_members_as_percent_of_their_mean_size": 103.4}, "HSE06 against r²SCAN+rVV10": {"on_each_member's_sign": {"agree": 2, "disagree": 0}, "on_each_pair's_order": {"agree": 1, "disagree": 0}, "mean_difference": 0.85, "mean_absolute_difference_as_percent_of_the_mean_size": 1.6, "mean_absolute_difference_in_changes_between_members_as_percent_of_their_mean_size": 3.4}}}, {"quantity": "the monoclinic phase's mean static permittivity", "methods_and_checks": ["DFT, for one domain at 0 K, from structures that the learned potential PET-MAD proposed. Each functional has its own relaxations. Against measurements, the static permittivity of stress-free cells in r²SCAN+rVV10 had errors of −31 to +145% (8 values) in HfO2 and its alloys and −11 to +27% (6 values) in ZrO2 and its alloys."], "members": [{"member": "n = 0 (Hf32O64)", "r²SCAN+rVV10": 17.3, "r²SCAN": 17.6, "PBEsol": 18.2, "LDA": 17.5, "HSE06": 17.0}, {"member": "n = 1 (Hf29Nb2SrO64)", "r²SCAN+rVV10": 18.5, "r²SCAN": 18.9, "PBEsol": 19.5, "LDA": 18.5, "HSE06": 18.3}, {"member": "n = 2 (Hf26Nb4Sr2O64)", "r²SCAN+rVV10": 19.3, "r²SCAN": 19.9, "PBEsol": 20.3, "LDA": 19.1, "HSE06": 19.4}], "agreement": {"margin": 0.2, "all methods": {"on_each_member's_sign": {"agree": 3, "disagree": 0}, "on_each_pair's_order": {"agree": 3, "disagree": 0}}, "r²SCAN against r²SCAN+rVV10": {"on_each_member's_sign": {"agree": 3, "disagree": 0}, "on_each_pair's_order": {"agree": 3, "disagree": 0}, "mean_difference": 0.433, "mean_absolute_difference_as_percent_of_the_mean_size": 2.4, "mean_absolute_difference_in_changes_between_members_as_percent_of_their_mean_size": 15.0}, "PBEsol against r²SCAN+rVV10": {"on_each_member's_sign": {"agree": 3, "disagree": 0}, "on_each_pair's_order": {"agree": 3, "disagree": 0}, "mean_difference": 0.967, "mean_absolute_difference_as_percent_of_the_mean_size": 5.3, "mean_absolute_difference_in_changes_between_members_as_percent_of_their_mean_size": 5.0}, "LDA against r²SCAN+rVV10": {"on_each_member's_sign": {"agree": 3, "disagree": 0}, "on_each_pair's_order": {"agree": 3, "disagree": 0}, "mean_difference": 0.0, "mean_absolute_difference_as_percent_of_the_mean_size": 0.7, "mean_absolute_difference_in_changes_between_members_as_percent_of_their_mean_size": 20.0}, "HSE06 against r²SCAN+rVV10": {"on_each_member's_sign": {"agree": 3, "disagree": 0}, "on_each_pair's_order": {"agree": 3, "disagree": 0}, "mean_difference": -0.133, "mean_absolute_difference_as_percent_of_the_mean_size": 1.1, "mean_absolute_difference_in_changes_between_members_as_percent_of_their_mean_size": 20.0}}}]}